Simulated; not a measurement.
{"formula": "InTeI", "space_group": "P2_1/c", "property": "shifts of the vibrations at Γ with pressure", "method": {"name": "harmonic modes at Γ, from force constants by displacements in r²SCAN+rVV10, in cells with 2% less and more volume, with the shape and atoms relaxed", "program": "The DFT code, with our own scripts for the modes and their slopes", "known_error": "In our tests on 14 insulators without moments, half of 62 measured slopes, all under 10 cm⁻¹ per GPa, were met within 0.4, and nine in ten within 1.1."}, "notes": ["A Grüneisen parameter is −d ln ν/d ln V, and a slope is that times the frequency over the bulk modulus, both at zero pressure and 0 K.", "Under 50 cm⁻¹ neither a Grüneisen parameter nor a slope counts as a value, since a small error in the forces can change them much.", "In our tests, two codes' Grüneisen parameters differed by up to 0.15 for lines above 170 cm⁻¹, and mostly by up to 0.4 for those from 90 to 150, and none under 90 was compared. For a line near 90 cm⁻¹ that pressure softens fast, they were −5.9 and −4.4.", "Polar modes are taken at their transverse frequencies.", "The cell's angles change too, so the axes' changes needn't add up to the volume's.", "The values leave out spin–orbit coupling.", "The remaining notes are on the crystal's structure and ground state.", "The gap in r²SCAN+rVV10 is typically 20 to 30% too narrow, by our tests.", "With spin–orbit coupling a gap in r²SCAN+rVV10 is usually too narrow, so it needn't be nearer the real one than the gap without."], "values": {"highest_mode_slope_cm-1_per_GPa": 3.9, "highest_mode_gruneisen_parameter": 0.27, "least_gruneisen_parameter_of_modes_from_50_cm-1": 0.03, "modes": [{"frequency_cm-1": 25, "symmetry": "Ag", "allowed_in": "Raman", "gruneisen_parameter": null, "slope_cm-1_per_GPa": null, "kinetic_energy_and_motion": "I 51%, Te 26%, In 23%"}, {"frequency_cm-1": 27, "symmetry": "Bg", "allowed_in": "Raman", "gruneisen_parameter": null, "slope_cm-1_per_GPa": null, "kinetic_energy_and_motion": "I 48%, Te 27%, In 25%"}, {"frequency_cm-1": 31, "symmetry": "Bu", "allowed_in": "infrared", "gruneisen_parameter": null, "slope_cm-1_per_GPa": null, "kinetic_energy_and_motion": "I 71%, In 18%"}, {"frequency_cm-1": 33, "symmetry": "Ag", "allowed_in": "Raman", "gruneisen_parameter": null, "slope_cm-1_per_GPa": null, "kinetic_energy_and_motion": "In 53%, Te 31%, I 16%"}, {"frequency_cm-1": 35, "symmetry": "Au", "allowed_in": "infrared", "gruneisen_parameter": null, "slope_cm-1_per_GPa": null, "kinetic_energy_and_motion": "In 40%, I 38%, Te 22%"}, {"frequency_cm-1": 38, "symmetry": "Au", "allowed_in": "infrared", "gruneisen_parameter": null, "slope_cm-1_per_GPa": null, "kinetic_energy_and_motion": "I 86%"}, {"frequency_cm-1": 42, "symmetry": "Bg", "allowed_in": "Raman", "gruneisen_parameter": null, "slope_cm-1_per_GPa": null, "kinetic_energy_and_motion": "I 80%"}, {"frequency_cm-1": 46, "symmetry": "Ag", "allowed_in": "Raman", "gruneisen_parameter": null, "slope_cm-1_per_GPa": null, "kinetic_energy_and_motion": "I 93%"}, {"frequency_cm-1": 48, "symmetry": "Bg", "allowed_in": "Raman", "gruneisen_parameter": null, "slope_cm-1_per_GPa": null, "kinetic_energy_and_motion": "I 71%, In 20%"}, {"frequency_cm-1": 49, "symmetry": "Bu", "allowed_in": "infrared", "gruneisen_parameter": null, "slope_cm-1_per_GPa": null, "kinetic_energy_and_motion": "I 80%"}, {"frequency_cm-1": 50, "symmetry": "Ag", "allowed_in": "Raman", "gruneisen_parameter": null, "slope_cm-1_per_GPa": null, "kinetic_energy_and_motion": "I 68%, In 20%"}, {"frequency_cm-1": 53, "symmetry": "Au", "allowed_in": "infrared", "gruneisen_parameter": 1.5, "slope_cm-1_per_GPa": 5.9, "kinetic_energy_and_motion": "I 71%, In 15%"}, {"frequency_cm-1": 66, "symmetry": "Bu", "allowed_in": "infrared", "gruneisen_parameter": 0.6, "slope_cm-1_per_GPa": 3.0, "kinetic_energy_and_motion": "Te 42%, In 37%, I 21%"}, {"frequency_cm-1": 67, "symmetry": "Bg", "allowed_in": "Raman", "gruneisen_parameter": 0.2, "slope_cm-1_per_GPa": 1.2, "kinetic_energy_and_motion": "In 49%, I 29%, Te 22%"}, {"frequency_cm-1": 72, "symmetry": "Ag", "allowed_in": "Raman", "gruneisen_parameter": 0.3, "slope_cm-1_per_GPa": 1.7, "kinetic_energy_and_motion": "In 46%, Te 38%, I 15%"}, {"frequency_cm-1": 73, "symmetry": "Au", "allowed_in": "infrared", "gruneisen_parameter": 0.1, "slope_cm-1_per_GPa": 0.3, "kinetic_energy_and_motion": "Te 48%, In 37%"}, {"frequency_cm-1": 80, "symmetry": "Bg", "allowed_in": "Raman", "gruneisen_parameter": 0.4, "slope_cm-1_per_GPa": 2.5, "kinetic_energy_and_motion": "Te 51%, In 29%, I 20%"}, {"frequency_cm-1": 116, "symmetry": "Au", "allowed_in": "infrared", "gruneisen_parameter": 0.5, "slope_cm-1_per_GPa": 4.2, "kinetic_energy_and_motion": "Te 83%"}, {"frequency_cm-1": 118, "symmetry": "Ag", "allowed_in": "Raman", "gruneisen_parameter": 0.6, "slope_cm-1_per_GPa": 5.3, "kinetic_energy_and_motion": "Te 80%, I 16%"}, {"frequency_cm-1": 121, "symmetry": "Bu", "allowed_in": "infrared", "gruneisen_parameter": 0.3, "slope_cm-1_per_GPa": 2.3, "kinetic_energy_and_motion": "Te 72%, I 20%"}, {"frequency_cm-1": 134, "symmetry": "Ag", "allowed_in": "Raman", "gruneisen_parameter": 0.5, "slope_cm-1_per_GPa": 5.1, "kinetic_energy_and_motion": "Te 52%, In 43%; stretches In–Te"}, {"frequency_cm-1": 138, "symmetry": "Bg", "allowed_in": "Raman", "gruneisen_parameter": 0.3, "slope_cm-1_per_GPa": 3.1, "kinetic_energy_and_motion": "Te 83%; stretches In–Te"}, {"frequency_cm-1": 141, "symmetry": "Bg", "allowed_in": "Raman", "gruneisen_parameter": 0.5, "slope_cm-1_per_GPa": 5.6, "kinetic_energy_and_motion": "Te 58%, In 36%; stretches In–Te"}, {"frequency_cm-1": 150, "symmetry": "Bu", "allowed_in": "infrared", "gruneisen_parameter": 0.5, "slope_cm-1_per_GPa": 5.6, "kinetic_energy_and_motion": "Te 57%, In 42%; stretches In–Te"}, {"frequency_cm-1": 160, "symmetry": "Au", "allowed_in": "infrared", "gruneisen_parameter": 0.3, "slope_cm-1_per_GPa": 3.9, "kinetic_energy_and_motion": "In 59%, Te 40%; stretches In–Te"}, {"frequency_cm-1": 166, "symmetry": "Au", "allowed_in": "infrared", "gruneisen_parameter": 0.1, "slope_cm-1_per_GPa": 1.8, "kinetic_energy_and_motion": "In 52%, Te 25%, I 23%; stretches In–Te and In–I"}, {"frequency_cm-1": 168, "symmetry": "Bu", "allowed_in": "infrared", "gruneisen_parameter": 0.2, "slope_cm-1_per_GPa": 2.2, "kinetic_energy_and_motion": "In 55%, I 29%, Te 17%; stretches In–I and In–Te"}, {"frequency_cm-1": 177, "symmetry": "Ag", "allowed_in": "Raman", "gruneisen_parameter": 0.23, "slope_cm-1_per_GPa": 3.0, "kinetic_energy_and_motion": "In 52%, Te 32%, I 16%; stretches In–Te"}, {"frequency_cm-1": 180, "symmetry": "Au", "allowed_in": "infrared", "gruneisen_parameter": 0.35, "slope_cm-1_per_GPa": 4.7, "kinetic_energy_and_motion": "In 53%, Te 27%, I 19%; stretches In–Te"}, {"frequency_cm-1": 180, "symmetry": "Bg", "allowed_in": "Raman", "gruneisen_parameter": 0.03, "slope_cm-1_per_GPa": 0.4, "kinetic_energy_and_motion": "In 57%, I 34%; stretches In–I"}, {"frequency_cm-1": 183, "symmetry": "Ag", "allowed_in": "Raman", "gruneisen_parameter": 0.26, "slope_cm-1_per_GPa": 3.6, "kinetic_energy_and_motion": "In 55%, Te 24%, I 21%; stretches In–Te and In–I"}, {"frequency_cm-1": 185, "symmetry": "Bg", "allowed_in": "Raman", "gruneisen_parameter": 0.54, "slope_cm-1_per_GPa": 7.5, "kinetic_energy_and_motion": "In 72%, Te 28%; stretches In–Te"}, {"frequency_cm-1": 191, "symmetry": "Bu", "allowed_in": "infrared", "gruneisen_parameter": 0.27, "slope_cm-1_per_GPa": 3.9, "kinetic_energy_and_motion": "In 66%, Te 23%; stretches In–Te"}], "bulk_modulus_GPa": 13, "percent_change_of_axes_for_1_percent_of_volume": {"a": 0.75, "b": 0.16, "c": 0.07}}, "structure": {"cell": {"a": 8.061, "b": 7.739, "c": 8.412, "beta": 116.94}, "sites": [["In", "4e", 0.0327, 0.1957, 0.3874], ["Te", "4e", 0.1921, 0.6384, 0.9348], ["I", "4e", 0.3362, 0.1101, 0.1004]], "relaxed_in": "r²SCAN+rVV10", "starting_structure": "a measured one from the Crystallography Open Database"}, "ground_state": {"method": "r²SCAN+rVV10", "program": "dft", "energy_above_hull_meV_per_atom": 0, "magnetic_order": "none"}, "notes_on_the_results": {"notes": ["A separate calculation of its harmonic spectrum, by frozen waves, found no imaginary mode at its own wavevectors."]}, "run_times": {"this_property": ["r²SCAN+rVV10 relaxation in a fixed cell, 9 runs (12 atoms, 90 k-points): from 16 s (3 steps) to 30 s (4 steps) on 16 vCPUs (AMD EPYC), summing to 3.6 min.", "r²SCAN+rVV10 finite-difference Γ-point phonons with their ground state, 3 runs (12 atoms, 32 k-points): 2.1 to 3.2 min each on 16 vCPUs (Intel Xeon), summing to 7.7 min.", "Together these used 3.0 vCPU-hours."]}}